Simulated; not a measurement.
{"formula": "ZnSc2S4", "space_group": "Fd-3m", "property": "point defect", "of": {"defect": "interstitial H"}, "method": {"name": "DD-RSH-CAM supercell at one k-point, with the atoms held where r²SCAN left them after a search in PBEsol, and corrected for its size", "program": "VASP 6.6.1, with our DFT code for the band gap and the permittivities, and pydefect 0.10.1 for the correction", "known_error": "Hydrogen's levels were 0.13 eV from measured ones on average in eight semiconductors."}, "notes": ["Charges from +1 to −1 were calculated, in a supercell of 56 atoms whose images lie 10.5 Å apart. There, at one mean-value k-point, away from Γ, VASP relaxed ten defect structures with PBEsol, and then, with r²SCAN, the best at each charge that the defect held. A relaxation stops, often at its first step in the second functional, once it is predicted to gain under 4 meV more in the first or 8 meV in the second, and that gain is counted. One that runs out of steps may have up to 50 meV left. The size correction (after Kumagai and Oba) uses a static permittivity of 15.4.", "VASP then ran DD-RSH-CAM on four of the defect's structures and on the perfect cell, with the atoms held. Those are the states that were stable in r²SCAN or might become so, and the hybrid hasn't tested any other charge. The valence-band top is the perfect cell's highest level, moved by r²SCAN's step from its k-point to the true top, and the gap of 2.0 eV is DD-RSH-CAM's by our DFT code. DD-RSH-CAM's share of exact exchange falls from 100% at short range to 15% at long range, which is the inverse of the crystal's electronic permittivity, and is half way between at 0.4 Å.", "Only its likeliest places were calculated, so a lower one may have been missed. Only the nearest neighbours are listed, so longer bonds may be left out."], "caution": "Some of these results are doubtful; see the notes after them.", "values": {"host_band_gap_eV": 2.03, "stable_charges": [1, -1], "further_charges_may_be_stable": true, "transition_levels": [{"charges": "+1/-1", "above_valence_band_eV": 2.0, "below_conduction_band_eV": 0.03}]}, "structure": {"origin_choice": 2, "cell": {"a": 10.491}, "sites": [["Zn", "8a", 0.125, 0.125, 0.125], ["Sc", "16d", 0.5, 0.5, 0.5], ["S", "32e", 0.2545, 0.2545, 0.2545]], "relaxed_in": "r²SCAN", "starting_structure": "a calculated one from the Materials Project"}, "ground_state": {"method": "r²SCAN", "program": "our DFT code", "energy_above_hull_meV_per_atom": 3, "magnetic_order": "none"}, "notes_on_the_results": {"notes": ["As the Fermi level rises through the gap, the defect's charge goes from +1 to −1. (+1/−1) lies 2.00 eV above the valence-band top and 0.03 eV below the conduction-band bottom. It takes more than one electron at once, but there the charge 0 lies 0.01 eV higher by a hydrogen-like estimate, so near that a negative U isn't shown.", "Counting from the valence-band top, the study from r²SCAN's energies, in HSE06's gap of 1.6 eV, has (+1/0) shallow, about 0.018 eV from the conduction-band bottom by a hydrogen-like model.", "At a charge of +1, it has 1 S at 1.36 Å. At a charge of −1, it has 4 Sc at 2.08 to 2.13 Å and 4 S at 2.33 to 2.37 Å.", "A charge of 0 came out stable in r²SCAN, and here its energy is only an estimate, so the level that skips it may be false.", "The level (+1/−1) lies so near the conduction-band bottom that the charge −1 may not be stable.", "The remaining notes are on the crystal's structure and ground state.", "Learned potentials relaxed some other structures of this formula and put them higher, and DFT didn't calculate them, so one may still be lower.", "At its size, the gap in r²SCAN is typically 20 to 40% too narrow, by our tests, and can be under half the real one."]}, "run_times": {"this_property": ["Our DFT code, r²SCAN DFPT permittivity and Born charges with their ground state (14 atoms, 5×5×5 k-mesh, further k-points of its own for the field's response): 22 s on 16 vCPUs (AMD EPYC).", "Our DFT code, RPA@r²SCAN dielectric matrix at one q-point with its ground state (14 atoms, 4 k-points, 1,204 empty bands, 150 eV screening cutoff): 31 s on 16 vCPUs (AMD EPYC).", "Our DFT code, DD-RSH-CAM single point (14 atoms, 4×4×4 k-mesh): 58 s on 16 vCPUs (AMD EPYC).", "Our DFT code, r²SCAN single point (14 atoms, 3×3×3 k-mesh): 7 s on 4 vCPUs (AMD EPYC).", "Our DFT code, HSE06 single point (14 atoms, 4×4×4 k-mesh): 33 s on 16 vCPUs (AMD EPYC).", "Our DFT code, r²SCAN single point with band energies (14 atoms, 4×4×4 k-mesh, bands at 4 k-points): 10 s on 4 vCPUs (AMD EPYC).", "Our DFT code, r²SCAN DFPT Γ-point phonons, permittivity and Born charges with their ground state (14 atoms, 5×5×5 k-mesh, further k-points of its own for the field's response): 49 s on 16 vCPUs (AMD EPYC).", "pydefect, finite-size charge corrections, 12 runs: 2 to 3 s each on 4 vCPUs, summing to 27 s.", "Its runs, timed or not, include those on the perfect crystal, and the semilocal search for the defect's structures."]}}